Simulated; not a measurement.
{"formula": "Sr3Pa2PuAs6", "space_group": "C2/m", "property": "band gap", "method": {"name": "HSE06, without phonons or spin–orbit coupling", "program": "dft", "known_error": "In our tests HSE06 closed several narrow gaps, of up to 0.3 eV, and an optical one of 0.75 eV. A zero can also be false where the real crystal has a lower symmetry."}, "notes": ["The run keeps the crystal's symmetry, so it could miss a gap that needs orbitals or charges to order.", "The remaining notes are on the crystal's structure and ground state.", "Few compounds of Pa have been made, so a missing competing phase is likelier than usual.", "A partly filled 5f shell has several states in r²SCAN, and a calculation can end in one that is up to 0.1 eV per atom above the lowest, with another gap and another ranking of the magnetic orders. In our tests, r²SCAN's volumes for metals with moments on uranium, plutonium or americium ran from 6% too small to 15% too large.", "r²SCAN+rVV10 can give a metal moments that are too large, or that the real one lacks, and can choose the wrong order."], "caution": "The crystal's structure or ground state is in some doubt; see the notes after the results.", "structure": {"cell": {"a": 7.372, "b": 12.774, "c": 7.499, "beta": 109.15}, "sites": [["Sr", "2a", 0, 0, 0], ["Sr", "4g", 0, 0.3355, 0], ["Pa", "4h", 0, 0.167, 0.5], ["Pu", "2d", 0, 0.5, 0.5], ["As", "4i", 0.2301, 0, 0.7205], ["As", "8j", 0.2449, 0.3285, 0.7204]], "relaxed_in": "r²SCAN+rVV10", "starting_structure": "a calculated one from the Alexandria database"}, "values": {"band_gap_eV": 0.0}, "ground_state": {"method": "r²SCAN+rVV10", "program": "dft", "energy_above_hull_meV_per_atom": 11, "band_gap_eV": 0.0, "band_gap_with_spin_orbit_eV": 0.0, "magnetic_order": "ferromagnetic"}, "notes_on_the_results": {"notes": ["Neither spin has a gap at the Fermi level in HSE06.", "The remaining notes are on the crystal's structure and ground state.", "The ground state's moments on protactinium and plutonium are the spins alone, without the orbital moments that spin–orbit coupling brings. The real moments on protactinium and plutonium, and their order, may be quite different, and in many such metals they vanish.", "The ground state's Fermi level lies about 0.3 eV above a gap of about 0.3 eV, with 1 electron between them for every 12 atoms. DFT can miss strong correlation in the 5f bands of protactinium and plutonium, so the real states at the Fermi level may be quite different.", "Spin–orbit coupling takes the ground state's density of states at the Fermi level from 0.59 to 0.74 per eV per atom."]}, "run_times": {"this_property": ["HSE06 single point with band energies (12 atoms, 60 k-points, bands at 10 k-points, spin-polarised): 41 min on 16 vCPUs (Intel Xeon).", "PBEsol+U single point, 3 runs (12 atoms, 8 k-points, spin-polarised): 43 s to 7.4 min each on 4 vCPUs (Intel Xeon), summing to 8.8 min.", "PBEsol+U search for the lowest filling of the orbitals (12 atoms, 8 k-points, spin-polarised, light settings): 1.8 min on 4 vCPUs (Intel Xeon).", "HSE06 single point with band energies, with its SCF unconverged, 2 runs (12 atoms, 60 k-points, bands at 10 k-points, spin-polarised): 3.0 to 6.0 min each on 32 vCPUs (Intel Xeon).", "Together these used 17 vCPU-hours."]}}